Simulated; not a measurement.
{"formula": "W10O29", "space_group": "P2/m", "property": "relaxed structure and ground state", "method": {"name": "PBE", "program": "VASP 6.6.1", "in_general": "The crystal is relaxed with density functional theory in VASP, a plane-wave PAW code, using PBE, a GGA functional, with spin. DFT starts from a learned potential's guess (PET-MAD or PET-OMat) where that lies near the starting structure, and from the starting structure too where the guess goes far. A few collinear magnetic orders are tried wherever a moment survives, and the relaxation keeps the starting symmetry unless such an order lowers it. All this is at 0 K, for perfectly ordered crystals, without zero-point energy, spin–orbit coupling, a Hubbard U or long-range dispersion forces. VASP gives the energies, forces and stresses, and our own optimiser moves the atoms and the cell, with the stress corrected for the finite cutoff."}, "structure": {"cell": {"a": 12.253, "b": 3.804, "c": 23.845, "beta": 94.88}, "sites": [["W", "2m", 0.0109, 0, 0.8238], ["W", "2m", 0.1162, 0, 0.3295], ["W", "2m", 0.1425, 0, 0.9736], ["W", "2m", 0.1751, 0, 0.6192], ["W", "2m", 0.2369, 0, 0.4858], ["W", "2m", 0.2771, 0, 0.1227], ["W", "2m", 0.3029, 0, 0.7735], ["W", "2m", 0.4037, 0, 0.2752], ["W", "2m", 0.4318, 0, 0.9256], ["W", "2m", 0.4749, 0, 0.5683], ["O", "1a", 0, 0, 0], ["O", "1d", 0.5, 0, 0], ["O", "2m", 0.0371, 0, 0.6379], ["O", "2m", 0.0504, 0, 0.2589], ["O", "2m", 0.0802, 0, 0.8958], ["O", "2m", 0.1273, 0, 0.5322], ["O", "2m", 0.1267, 0, 0.1537], ["O", "2m", 0.1631, 0, 0.7917], ["O", "2m", 0.1726, 0, 0.4157], ["O", "2m", 0.2097, 0, 0.0503], ["O", "2m", 0.2498, 0, 0.6876], ["O", "2m", 0.2559, 0, 0.3115], ["O", "2m", 0.2906, 0, 0.9484], ["O", "2m", 0.3225, 0, 0.5741], ["O", "2m", 0.3361, 0, 0.2054], ["O", "2m", 0.3692, 0, 0.8449], ["O", "2m", 0.4018, 0, 0.4793], ["O", "2m", 0.4179, 0, 0.1023], ["O", "2m", 0.4569, 0, 0.7428], ["O", "2m", 0.4652, 0, 0.3616], ["O", "2n", 0.0202, 0.5, 0.8177], ["O", "2n", 0.1078, 0.5, 0.3381], ["O", "2n", 0.1443, 0.5, 0.9731], ["O", "2n", 0.1833, 0.5, 0.611], ["O", "2n", 0.2522, 0.5, 0.4876], ["O", "2n", 0.27, 0.5, 0.128], ["O", "2n", 0.3119, 0.5, 0.766], ["O", "2n", 0.3962, 0.5, 0.2841], ["O", "2n", 0.4368, 0.5, 0.9225], ["O", "2n", 0.4747, 0.5, 0.5631]], "relaxed_in": "PBE", "starting_structure": "a measured one from the Crystallography Open Database", "before_relaxation": {"space_group": "P2/m", "cell": {"a": 12.1, "b": 3.78, "c": 23.4, "beta": 95}, "sites": [["W", "2m", 0.019, 0, 0.822], ["W", "2m", 0.11, 0, 0.331], ["W", "2m", 0.147, 0, 0.974], ["W", "2m", 0.178, 0, 0.618], ["W", "2m", 0.24, 0, 0.483], ["W", "2m", 0.273, 0, 0.128], ["W", "2m", 0.308, 0, 0.771], ["W", "2m", 0.403, 0, 0.28], ["W", "2m", 0.437, 0, 0.923], ["W", "2m", 0.47, 0, 0.568], ["O", "1a", 0, 0, 0], ["O", "1d", 0.5, 0, 0], ["O", "2m", 0.034, 0, 0.643], ["O", "2m", 0.046, 0, 0.255], ["O", "2m", 0.083, 0, 0.898], ["O", "2m", 0.105, 0, 0.525], ["O", "2m", 0.127, 0, 0.153], ["O", "2m", 0.163, 0, 0.796], ["O", "2m", 0.175, 0, 0.407], ["O", "2m", 0.21, 0, 0.051], ["O", "2m", 0.243, 0, 0.694], ["O", "2m", 0.257, 0, 0.306], ["O", "2m", 0.292, 0, 0.948], ["O", "2m", 0.313, 0, 0.578], ["O", "2m", 0.338, 0, 0.204], ["O", "2m", 0.372, 0, 0.847], ["O", "2m", 0.4, 0, 0.474], ["O", "2m", 0.418, 0, 0.103], ["O", "2m", 0.452, 0, 0.745], ["O", "2m", 0.467, 0, 0.356], ["O", "2n", 0.019, 0.5, 0.822], ["O", "2n", 0.11, 0.5, 0.331], ["O", "2n", 0.147, 0.5, 0.974], ["O", "2n", 0.178, 0.5, 0.618], ["O", "2n", 0.24, 0.5, 0.483], ["O", "2n", 0.273, 0.5, 0.128], ["O", "2n", 0.308, 0.5, 0.771], ["O", "2n", 0.403, 0.5, 0.28], ["O", "2n", 0.437, 0.5, 0.923], ["O", "2n", 0.47, 0.5, 0.568]]}}, "values": {"volume_Å3_per_atom": 14.2, "density_g_per_cm3": 6.9, "formation_energy_eV_per_atom": -2.167, "band_gap_eV": 0.0, "magnetic_order": "none"}, "measured": ["Measured at an unlisted temperature: a = 12.100 Å, b = 3.780 Å, c = 23.400 Å and β = 95.00° (Arkiv foer Kemi 1, 513, 1949; COD 1538317). The relaxed volume is 3.9% larger. In the measured cell, the relaxed fractional coordinates put the farthest atom 0.30 Å from its measured place. One W atom's nearest neighbours in the measured crystal include O at 1.88 Å, and in the relaxed one those two lie 2.13 Å apart."], "notes_on_the_results": {"notes": ["Relaxed W₁₀O₂₉: space group P2/m, 78 atoms in the primitive cell, 14.20 Å³ per atom, 6.90 g/cm³", "Neighbours: W1, W2, W3, W4, W6, W7, W8 and W9 have 6 O at 1.78 to 2.18 Å [WO₆ octahedron, uneven bonds, angles 72 to 101°]. W5 has 6 O at 1.79 to 2.27 Å [WO₆ octahedron, uneven bonds, angles 72 to 107°]. W10 has 6 O (5 at 1.77 to 1.96 and 1 at 2.23 Å) [WO₆ octahedron, uneven bonds, angles 74 to 106°]. O1, O2, O5, O10, O13, O16, O18, O21, O22, O23, O24, O25, O26, O27, O28, O29 and O30 have 2 W at 1.82 to 2.01 Å (166 to 180° apart). O3, O4, O7, O8, O9, O11, O12, O15, O19 and O20 have 2 W (1 at 1.77 to 1.81 and 1 at 2.04 to 2.13 Å) (168 to 176° apart). O6 has 2 W at 1.81 and 2.11 Å (116° apart). O14 has 3 W (1 at 1.88, 1 at 2.18 and 1 at 2.27 Å). O17 has 3 W (1 at 1.96, 1 at 2.04 and 1 at 2.23 Å). The shortest W–W distance is 3.33 Å.", "DFT ends in this structure both from the starting structure and from a learned potential's guess.", "Formation energy: −2.167 eV per atom, from bcc W (space group Im-3m) and O₂ molecules.", "Magnetism: no moments. No lower state came from starting with parallel or opposed spins. A doubled cell would be over our limit of 80 atoms, and so spins that are one cell apart couldn't be opposed, as in W–W pairs at 3.80 Å. Moments that survive only when those are opposed would have been missed.", "Band gap (PBE): none, so it is a metal. Its Fermi level lies about 0.6 eV above a gap of about 0.9 eV, with 4 electrons between them for every 78 atoms. The density of states at the Fermi level, averaged over about 0.1 eV, is 0.13 per eV per atom."]}, "run_times": {"this_calculation": ["The learned potential PET-MAD, first guess at the structure, which DFT may not use (78 atoms): 38 s on 4 vCPUs (AMD EPYC).", "VASP, PBE single point, 11 runs (78 atoms): from 20 min (8 k-points, spin-polarised, light settings) to 90 min (48 k-points) on 32 vCPUs, summing to 9.2 h.", "The learned potential PET-OMat, finite-difference Hessian to precondition DFT's relaxation, 2 runs (78 atoms): 41 to 49 s each on 4 vCPUs.", "VASP, PBE relaxation, 2 runs (78 atoms): 2.4 h (20 k-points, 9 steps) and 4.2 h (10 k-points, 14 steps) on 32 vCPUs.", "VASP, PBE single point with band energies (78 atoms, 48 k-points, bands at 55 k-points): 1.9 h on 32 vCPUs (Intel Xeon).", "Together these used 564 vCPU-hours."]}}